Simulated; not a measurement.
{"formula": "Ca6PN2", "space_group": "C2/m", "property": "orbital make-up of the electronic states", "method": {"name": "r²SCAN, with Löwdin's projections of the states", "program": "our DFT code", "known_error": "In our tests on 61 crystals, our DFT code and VASP agreed within 0.05 eV on a centre and 1 point on a share nine times in ten, but another choice of orbitals often changes a share by 10 to 60% of itself, and typically moves a centre by 0.1 eV, or by 0.3 for an early metal's d and 0.7 for a metal's p."}, "notes": ["Our DFT code projects the states on free atoms' orbitals, made orthogonal by Löwdin's method, and our own script averages over energy, so counts and shares are approximate.", "A shell's centre is the mean energy of the middle 80% of its filled states, over all its element's atoms, and its marks are the means around their 10% and 90% points. Its count includes its share of the bonds, so a formally empty shell has one too.", "What a shell has below the lowest energy that is counted, as in the 2s bands of N, O and F, is left out, so its count can be short.", "Energies are from the Fermi level, and states are counted down to −12 eV. A shell may have gaps between its marks, so its centre is a mean and needn't be a level. Weight in a distant band can pull a mark far out, and the centre too.", "Densities of states are of both spins, and are converged to about 5%, except beside narrow peaks and in dips. Those at the Fermi level are averaged over about 0.1 eV, so beside a steep edge they take in its tail.", "The rest of the states lies in shells that aren't named, such as most elements' outer s, or in no orbital, as between the atoms. Most metals' empty p shells aren't projected on, so their neighbours' counts and shares take in part of that weight.", "The empty d shell of Ca is projected on for the shares, and not for the counts.", "The d shell of Ca is wide enough to take in part of the neighbours' states, so its weight at the Fermi level can be too high.", "The remaining notes are on the crystal's structure and ground state.", "r²SCAN can give a metal moments that are too large, or that the real one lacks, and can choose the wrong order."], "caution": "The crystal's structure or ground state is in some doubt; see the notes after the results.", "structure": {"cell": {"a": 12.594, "b": 4.843, "c": 8.613, "beta": 123.22}, "sites": [["Ca", "4i", 0.0286, 0, 0.6936], ["Ca", "4i", 0.2904, 0, 0.4177], ["Ca", "4i", 0.3435, 0, 0.9016], ["P", "2a", 0, 0, 0], ["N", "4i", 0.1784, 0, 0.5862]], "relaxed_in": "r²SCAN", "starting_structure": "a calculated one from the Alexandria database"}, "values": {"filled_shells": {"P 3p": {"electrons_per_atom": 4.9, "centre_eV": -2.63, "lower_mark_eV": -3.4, "upper_mark_eV": -1.7}, "N 2p": {"electrons_per_atom": 4.9, "centre_eV": -2.32, "lower_mark_eV": -3.1, "upper_mark_eV": -1.8}}, "states_at_the_fermi_level_per_eV_per_atom": 0.038, "mean_states_per_eV_per_atom_in_ranges_from_the_fermi_level": {"−1.5 to 0 eV": 0.22, "−0.3 to 0 eV": 0.46, "0 to 0.3 eV": null, "0 to 1.5 eV": 0.34}, "shares_at_the_fermi_level_percent": {"Ca 3d": 55, "P 3p": 9, "N 2p": 6, "the rest": 30}, "states_at_the_fermi_level_per_eV_per_atom_of_its_element": {"Ca 3d": 0.032, "P 3p": 0.031, "N 2p": 0.01}}, "ground_state": {"method": "r²SCAN", "program": "our DFT code", "energy_above_hull_meV_per_atom": 92, "magnetic_order": "ferromagnetic"}, "notes_on_the_results": {"notes": ["No mean is given from 0 to 0.3 eV, since so many states lie near the range's far end that the table's steps of 0.05 eV, with a slight error in the Fermi level, could change it by over a tenth.", "Within 1.5 eV of the Fermi level the density of states, per eV and atom and averaged over about 0.1 eV, is highest (0.61) at −0.20 eV. It stays above half of that from −0.38 to −0.08 eV. Within 1.5 eV of the Fermi level it is lowest (0.021) at the lower end of that range.", "The remaining notes are on the crystal's structure and ground state.", "A distortion to a lower symmetry shifts atoms by up to 0.02 Å, which is averaged out in the structure that is given.", "The ground state's bands, in r²SCAN, touch or overlap only slightly, and that functional can close a real gap."]}, "run_times": {"this_property": ["Our DFT code, r²SCAN single point with density of states, 2 runs (9 atoms, 400 k-points, 2,304-point k-mesh for the density of states, spin-polarised): 4.7 to 5.7 min each on 16 vCPUs (Intel Xeon).", "Of these, the runs added for the analysis of the shells (methods run: r²SCAN) used 91 vCPU-minutes.", "Of these, the runs added for the analysis of the Fermi level (methods run: r²SCAN) used 75 vCPU-minutes.", "A calculation may also rest on runs that weren't added for it."]}}